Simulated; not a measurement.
{"series": "the reactions of one N vacancy (at N93, a vacancy of N) in a stack of Al₂O₃ on GaN(0001), by the reagent", "what_changes": "the reagent", "about": "These values are gathered from the members' own records, and the series may have further members that aren't given here. A pair of members is compared in the methods that have both. The methods disagree on it if two put it in opposite orders, each by more than any stated margin, and it's otherwise too close to tell if one is within that margin. Signs are counted likewise. A percentage is null where the mean size is within the margin. Agreement between methods doesn't show that they're right.", "quantities": [{"quantity": "the barrier from the start, in eV", "methods_and_checks": ["Plane-wave PAW DFT, with waves that fade out about a cutoff of 510 eV and end at 561, the one k-point (¼, ¼, ¼) and 0.01 eV of Gaussian smearing. A learned potential proposed each route, and r²SCAN and HSE06 each relaxed its ends and its elastic band, unless a member's note says otherwise. The other hybrids are single points on HSE06's path, and the other functionals on r²SCAN's. Each member has its own lowest route, so the partner atoms can differ, as well as what the series changes. A route has a start and an end. Each is this route's own local minimum, with the reactants or the products side by side, and their lowest form can lie well under it. Against 10 measured activation energies of H₂'s reaction with dangling bonds and of the H's loss, with zero-point terms, HSE06 was 0.35 eV off on average (16% of their size). That missed our marks, but beat predicting no change between like cases. The others' mean misses were: HISS 0.36 eV (17%), r²SCAN 0.39 eV (18%). At the Si and Ge of a channel, its barriers counted from H₂ in the gas were on average 0.33 eV too low (21%), and its energies to free an H atom 0.48 eV too high (18%). Some of the measured barriers count from H₂ dissolved in the oxide, which could move that first error by 0.1 eV (6%) either way. Those are all in Si, SiGe, SiC or SiO₂, and no other material's, passivant's or step's energy was checked. On Al₂O₃ on GaN(0001): The disorder of so small a cell leaves a built-in field of about 0.9 V/nm in the film, in HSE06, which shifts its levels with depth. The Al₂O₃ has partly ordered, following the crystal, with its O in five planes, so it is no true glass, though its band edges are taken as the glass's."], "members": [{"member": "H that leaves", "note": "The step is H in the N vacancy → the vacancy + H on a nearby anion, in a cell of charge +2. In r²SCAN another route's end, with the products placed otherwise, lies 0.54 eV under this one's, so the barrier from there is that much higher.", "HSE06": 2.32, "HISS": 2.6, "r²SCAN": 2.27}, {"member": "H₂", "note": "The step is the N vacancy + H₂ → 2 H on its cations, in a cell of charge +1. In HSE06 and r²SCAN the start's H₂ is stretched, so it is bound to the site and not free.", "HSE06": 0.1, "HISS": 0.11, "r²SCAN": 0.05}], "agreement": {"margin": 0.05, "all methods": {"on_each_member's_sign": {"agree": 1, "disagree": 0, "too_close_to_tell": 1}, "on_each_pair's_order": {"agree": 1, "disagree": 0}}, "HISS against HSE06": {"on_each_member's_sign": {"agree": 2, "disagree": 0}, "on_each_pair's_order": {"agree": 1, "disagree": 0}, "mean_difference": 0.145, "mean_absolute_difference_as_percent_of_the_mean_size": 12.0, "mean_absolute_difference_in_changes_between_members_as_percent_of_their_mean_size": 12.2}, "r²SCAN against HSE06": {"on_each_member's_sign": {"agree": 1, "disagree": 0, "too_close_to_tell": 1}, "on_each_pair's_order": {"agree": 1, "disagree": 0}, "mean_difference": -0.05, "mean_absolute_difference_as_percent_of_the_mean_size": 4.1, "mean_absolute_difference_in_changes_between_members_as_percent_of_their_mean_size": 0.0}}}, {"quantity": "the reverse barrier, in eV", "methods_and_checks": ["Plane-wave PAW DFT, with waves that fade out about a cutoff of 510 eV and end at 561, the one k-point (¼, ¼, ¼) and 0.01 eV of Gaussian smearing. A learned potential proposed each route, and r²SCAN and HSE06 each relaxed its ends and its elastic band, unless a member's note says otherwise. The other hybrids are single points on HSE06's path, and the other functionals on r²SCAN's. Each member has its own lowest route, so the partner atoms can differ, as well as what the series changes. A route has a start and an end. Each is this route's own local minimum, with the reactants or the products side by side, and their lowest form can lie well under it. Against 10 measured activation energies of H₂'s reaction with dangling bonds and of the H's loss, with zero-point terms, HSE06 was 0.35 eV off on average (16% of their size). That missed our marks, but beat predicting no change between like cases. The others' mean misses were: HISS 0.36 eV (17%), r²SCAN 0.39 eV (18%). At the Si and Ge of a channel, its barriers counted from H₂ in the gas were on average 0.33 eV too low (21%), and its energies to free an H atom 0.48 eV too high (18%). Some of the measured barriers count from H₂ dissolved in the oxide, which could move that first error by 0.1 eV (6%) either way. Those are all in Si, SiGe, SiC or SiO₂, and no other material's, passivant's or step's energy was checked. On Al₂O₃ on GaN(0001): The disorder of so small a cell leaves a built-in field of about 0.9 V/nm in the film, in HSE06, which shifts its levels with depth. The Al₂O₃ has partly ordered, following the crystal, with its O in five planes, so it is no true glass, though its band edges are taken as the glass's."], "members": [{"member": "H that leaves", "note": "The step is H in the N vacancy → the vacancy + H on a nearby anion, in a cell of charge +2. In r²SCAN another route's end, with the products placed otherwise, lies 0.54 eV under this one's, so the barrier from there is that much higher.", "HSE06": 1.03, "HISS": 1.13, "r²SCAN": 0.92}, {"member": "H₂", "note": "The step is the N vacancy + H₂ → 2 H on its cations, in a cell of charge +1. In HSE06 and r²SCAN the start's H₂ is stretched, so it is bound to the site and not free.", "HSE06": 1.94, "HISS": 2.19, "r²SCAN": 1.93}], "agreement": {"margin": 0.05, "all methods": {"on_each_member's_sign": {"agree": 2, "disagree": 0}, "on_each_pair's_order": {"agree": 1, "disagree": 0}}, "HISS against HSE06": {"on_each_member's_sign": {"agree": 2, "disagree": 0}, "on_each_pair's_order": {"agree": 1, "disagree": 0}, "mean_difference": 0.175, "mean_absolute_difference_as_percent_of_the_mean_size": 11.8, "mean_absolute_difference_in_changes_between_members_as_percent_of_their_mean_size": 16.5}, "r²SCAN against HSE06": {"on_each_member's_sign": {"agree": 2, "disagree": 0}, "on_each_pair's_order": {"agree": 1, "disagree": 0}, "mean_difference": -0.06, "mean_absolute_difference_as_percent_of_the_mean_size": 4.0, "mean_absolute_difference_in_changes_between_members_as_percent_of_their_mean_size": 11.0}}}, {"quantity": "the reaction energy, in eV", "methods_and_checks": ["Plane-wave PAW DFT, with waves that fade out about a cutoff of 510 eV and end at 561, the one k-point (¼, ¼, ¼) and 0.01 eV of Gaussian smearing. A learned potential proposed each route, and r²SCAN and HSE06 each relaxed its ends and its elastic band, unless a member's note says otherwise. The other hybrids are single points on HSE06's path, and the other functionals on r²SCAN's. Each member has its own lowest route, so the partner atoms can differ, as well as what the series changes. A route has a start and an end. Each is this route's own local minimum, with the reactants or the products side by side, and their lowest form can lie well under it. Against 10 measured activation energies of H₂'s reaction with dangling bonds and of the H's loss, with zero-point terms, HSE06 was 0.35 eV off on average (16% of their size). That missed our marks, but beat predicting no change between like cases. The others' mean misses were: HISS 0.36 eV (17%), r²SCAN 0.39 eV (18%). At the Si and Ge of a channel, its barriers counted from H₂ in the gas were on average 0.33 eV too low (21%), and its energies to free an H atom 0.48 eV too high (18%). Some of the measured barriers count from H₂ dissolved in the oxide, which could move that first error by 0.1 eV (6%) either way. Those are all in Si, SiGe, SiC or SiO₂, and no other material's, passivant's or step's energy was checked. On Al₂O₃ on GaN(0001): The disorder of so small a cell leaves a built-in field of about 0.9 V/nm in the film, in HSE06, which shifts its levels with depth. The Al₂O₃ has partly ordered, following the crystal, with its O in five planes, so it is no true glass, though its band edges are taken as the glass's."], "members": [{"member": "H that leaves", "note": "The step is H in the N vacancy → the vacancy + H on a nearby anion, in a cell of charge +2. In r²SCAN another route's end, with the products placed otherwise, lies 0.54 eV under this one's, so the barrier from there is that much higher.", "HSE06": 1.29, "HISS": 1.47, "r²SCAN": 1.35}, {"member": "H₂", "note": "The step is the N vacancy + H₂ → 2 H on its cations, in a cell of charge +1. In HSE06 and r²SCAN the start's H₂ is stretched, so it is bound to the site and not free.", "HSE06": -1.84, "HISS": -2.07, "r²SCAN": -1.88}], "agreement": {"margin": 0.05, "all methods": {"on_each_member's_sign": {"agree": 2, "disagree": 0}, "on_each_pair's_order": {"agree": 1, "disagree": 0}}, "HISS against HSE06": {"on_each_member's_sign": {"agree": 2, "disagree": 0}, "on_each_pair's_order": {"agree": 1, "disagree": 0}, "mean_difference": -0.025, "mean_absolute_difference_as_percent_of_the_mean_size": 13.1, "mean_absolute_difference_in_changes_between_members_as_percent_of_their_mean_size": 13.1}, "r²SCAN against HSE06": {"on_each_member's_sign": {"agree": 2, "disagree": 0}, "on_each_pair's_order": {"agree": 1, "disagree": 0}, "mean_difference": 0.01, "mean_absolute_difference_as_percent_of_the_mean_size": 3.2, "mean_absolute_difference_in_changes_between_members_as_percent_of_their_mean_size": 3.2}}}]}